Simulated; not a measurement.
{"formula": "NiRh4Cu", "space_group": "P4/mmm", "property": "optical response and colour of a metal", "method": {"name": "r²SCAN", "program": "dft", "known_error": "In our tests on 21 metals, its reflectance near 633 nm missed the measured one by 4 percentage points in the median, but by 19 to 28 in copper, TiN and AuAl₂, and in an earlier test by 38 in VN."}, "notes": ["The spectrum is that of independent particles, without local fields or spin–orbit coupling. The free electrons' damping isn't calculated, but taken as 0.1 eV. The transitions between bands are smeared by 0.1 eV, and their lifetimes, which would smooth peaks and dips, are left out.", "A reflectance is a flat surface's at normal incidence, and the colour is that of its mirror reflection in daylight. They and ε are means over polarisations. The film is free-standing and has that mean ε, and the sunlight is AM1.5G. The sphere is far smaller than the wavelength, and a value for a range is a mean over photon energy.", "These are the figures of the magnetic order that is given, and can change much with that order. The plasma energy and colour can be far off if the moments are false.", "The lowest plasmon is taken as the first energy at which ε₁ rises through zero with an ε₂ under 2, or under 5 if that zero is sharp. The strongest peak of energy loss can lie far higher. Over 8 eV ε₁ often grazes zero, so the plasmon can be many eV wide, and another zero could have counted. Its energy hasn't been tested against measurement.", "The remaining notes are on the crystal's structure and ground state.", "r²SCAN can give a metal moments that are too large, or that the real one lacks, and can choose the wrong order."], "caution": "The crystal's structure or ground state is in some doubt; see the notes after the results.", "values": {"unscreened_plasma_energy_of_free_electrons_eV": 6.21, "least_unscreened_plasma_energy_over_polarisations_eV": 5.48, "polarisation_of_plasmon_and_onset": "across c", "lowest_plasmon_eV": 8.73, "interband_onset_eV": null, "reflectance_percent": {"450 nm": 73, "550 nm": 74, "633 nm": 76, "650 nm": 77}, "permittivity_at_633_nm": {"ε1": -24, "ε2": 28}, "interband_ε2": {"0.5 eV": 182, "0.75 eV": 106, "1 eV": 76, "1.25 eV": 53, "1.5 eV": 40, "2 eV": 27, "3 eV": 15, "5 eV": 4.9}, "plasmonic_quality_−ε1/ε2_at_633_nm": 0.86, "colour_CIELAB": {"L*": 89, "a*": 0, "b*": 1, "C*": 2}, "sunlight_absorbed_by_an_opaque_piece_percent": 22, "daylight_through_a_10_nm_film_percent": 13, "width_of_hyperbolic_range_eV": 0.0, "absorption_of_a_small_sphere_in_water_um2_per_um3": {"400 to 700 nm": 8.8, "700 to 1350 nm": 2.1}, "mean_interband_ε2_from_800_to_2500_nm": 83}, "structure": {"cell": {"a": 2.671, "c": 10.937}, "sites": [["Ni", "1a", 0, 0, 0], ["Rh", "2g", 0, 0, 0.3335], ["Rh", "2h", 0.5, 0.5, 0.1631], ["Cu", "1d", 0.5, 0.5, 0.5]], "relaxed_in": "r²SCAN", "starting_structure": "a calculated one from the Alexandria database"}, "ground_state": {"method": "r²SCAN", "program": "dft", "energy_above_hull_meV_per_atom": 64, "magnetic_order": "ferromagnetic", "kind_of_order_is_decided_in_this_method": false}, "notes_on_the_results": {"notes": ["The free electrons' plasma energy is 6.21 eV (6.5 across c and 5.5 along c). The plasmon is given for light polarised across c, where the crystal conducts best. With the transitions between bands, the lowest plasmon lies at 8.73 eV, where that polarisation's ε₁ rises through zero and ε₂, with the free electrons' part, is 2.0.", "For light polarised across c, the ε₂ of the transitions between bands is already over 1 at 0.3 eV, the lowest energy that is looked at, so no onset is given. A clear window, in which it stays under 1 just above the plasmon, is looked for only where the plasmon lies under 5 eV.", "At 633 nm, depending on the polarisation, it reflects 78% across c and 74% along c, a contrast of 4 points.", "The absorption of a small sphere of it in water has no strong, clear peak between 0.5 and 5 eV, but rises to 104 μm² per μm³ by 5 eV. The sphere's plasmon needs ε₁ near −3.5 and a small ε₂.", "The remaining notes are on the crystal's structure and ground state.", "The magnetic order is undecided, since the lowest states are too close to rank with confidence."]}, "run_times": {"this_property": ["r²SCAN single point with independent-particle optics (6 atoms, 1,600 k-points, 108 bands, k·p interpolation between the k-points, spin-polarised): 3.8 min on 4 vCPUs (AMD EPYC)."]}}